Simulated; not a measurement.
{"material": "amorphous SiO₂/largely crystalline HfO₂ with an oxide layer of 75% Ca and 25% Mg", "family": "dipole layers between amorphous silica and largely crystalline hafnia", "design": {"dopant": "Ca", "codopant": "Mg", "share": 25}, "added_cations_1e14_per_cm2": {"Ca": 5.44, "Mg": 1.81}, "method": "Learned potentials made this structure. NEP89 quenched the two films, and PET-MAD relaxed them, and then, with every mass set to 25 u, melted the middle of the stack at 5000 K, held it at 3200 K for 4.5 ps, cooled it to 1400 K in 9 ps and then to 100 K, and relaxed it. r²SCAN at 500 eV (PAW, Γ point, dipole correction) then relaxed it for up to 12 steps, towards 0.12 eV/Å. Atoms tagged 0 stayed where the potentials put them, and those tagged 2 moved as one body. The undoped stacks' and crystalline oxides' values were calculated beforehand in the DFT code, with the same PAW files. A threshold shift is the vacuum step of a blank, which is the same stack with a layer of HfO₂, less this stack's.", "check_against_measurements": "This method missed its check: for six elements, differences between mean shifts were 0.32 V off, where 0.25 was allowed and predicting no change gives 0.44. That supports a large change's direction, and not its size. The other quantities are unchecked. No measured shift was compared for Ca.", "limits": "There is no silicon channel, gate metal or fixed charge, and the layer was put at the interface by hand. The potentials have no explicit long-range electrostatics. PET-MAD's energies favour large dipoles more than r²SCAN's do, so it probably exaggerates differences between layers. The slab's free faces can set its gap. The melt's height is fixed by an assumed volume for each oxide, which the added thickness mostly repeats.", "note": "This is one small glass. Its step scatters from glass to glass by 0.6 to 1.2 V, depending on the layer, so only the mean of many is a prediction. A state's shares are as the DFT code divides it among the atoms, and another division would give other shares.", "zero_of_the_shifts": "The blank only adds HfO₂ to HfO₂, which should shift nothing, yet its vacuum step lies 0.26 ± 0.05 V from that of the stack with no layer, for an unknown cause. So the zero of these shifts is unsure by about that much, and those from the blank were mostly more negative than the measured ones.", "threshold_shift_of_all_cells_V": {"mean": -0.756, "standard_error": 0.079, "cells": 127, "mean_from_the_stack_with_no_layer": -0.495}, "r2SCAN": {"vacuum_step_hafnia_less_silica_eV": -1.461, "slab_gap_eV": 3.484, "highest_filled_state_shares": {"O": 0.94, "Si": 0.04, "Hf": 0.0, "Ca": 0.0, "Mg": 0.01}, "lowest_empty_state_shares": {"O": 0.46, "Si": 0.0, "Hf": 0.54, "Ca": 0.0, "Mg": 0.0}, "threshold_shift_V": 0.545, "largest_force_left_eV_per_angstrom": 0.073, "dopants": {"Ca": {"effective_coordination_number": 5.28, "oxygen_bond_angstrom": 2.371, "share_of_its_oxygens_on_Si": 0.62, "share_of_its_oxygens_on_Hf": 0.42}, "Mg": {"effective_coordination_number": 4.11, "oxygen_bond_angstrom": 2.026, "share_of_its_oxygens_on_Si": 0.88, "share_of_its_oxygens_on_Hf": 0.38}}, "Si_O_Si_bridges": 41, "oxygens_on_one_Si": 14, "O_O_bonds": 0}, "structure_from_the_learned_potentials": {"cell_angstrom": [10.5, 10.5, 29.0], "elements": "O O O O O O O O O O Si O O Si O Si O Si Si Si O O Si O Si Si O O O O O O O O O Si Si Si Si O O O O Si Si Si Si O O O O O O Si O Si Si Si O Si Si O O O Si O O O O O O O O O Hf O O Hf O O O O Hf Hf O Hf Hf O O O O O O O Hf Hf Hf O O O Hf O O O O Hf O O O O O Hf Hf O O O O Hf O O O Hf Hf O O Hf Hf O O O Hf O Hf O O Hf Hf O Hf O Hf O O O Ca O O Ca O Ca Mg Ca O O Ca Mg Ca O O O", "tags": "1111110101100110011011001100011111101000000011001010110101000101010000002122121222221111211211111221122111122212122222112121221122222111112122111111111111111111", "positions_angstrom": [[1.112, 2.694, 11.966], [1.984, 4.922, 10.924], [8.932, 9.832, 10.718], [1.067, 0.059, 10.625], [8.357, 7.204, 10.693], [0.901, 3.115, 14.663], [4.453, 9.65, 7.028], [0.835, 5.781, 15.069], [8.537, 1.467, 6.579], [7.386, 4.802, 10.221], [3.137, 5.778, 11.774], [7.376, 3.233, 5.266], [0.946, 4.693, 7.268], [5.495, 8.007, 14.157], [5.722, 0.229, 10.9], [6.876, 3.673, 9.19], [5.668, 2.308, 6.791], [4.036, 3.27, 12.877], [2.036, 3.284, 10.735], [7.638, 4.477, 6.307], [9.485, 5.015, 11.519], [6.979, 2.131, 9.686], [7.037, 1.801, 6.052], [3.736, 7.984, 9.087], [0.985, 4.348, 15.756], [10.239, 10.281, 9.847], [4.227, 7.091, 6.68], [0.634, 2.072, 6.86], [2.06, 8.692, 7.161], [2.443, 7.11, 12.28], [3.41, 9.53, 11.68], [4.38, 5.937, 10.755], [1.208, 0.623, 13.883], [3.106, 2.284, 13.787], [1.671, 9.419, 15.956], [10.15, 5.696, 7.292], [8.37, 7.882, 14.355], [1.544, 3.213, 7.597], [5.978, 0.838, 9.438], [6.539, 0.26, 5.674], [0.088, 8.867, 8.994], [5.784, 6.479, 8.657], [7.687, 3.846, 7.805], [4.573, 2.698, 7.917], [4.996, 9.473, 11.635], [4.934, 7.144, 9.851], [0.469, 8.68, 7.412], [9.09, 5.178, 6.167], [5.644, 8.213, 10.791], [5.279, 3.87, 8.832], [5.494, 3.231, 13.632], [10.352, 9.984, 6.636], [3.593, 2.909, 11.3], [9.089, 8.435, 11.518], [9.738, 0.863, 8.766], [1.462, 2.108, 13.44], [5.798, 6.813, 7.05], [8.821, 5.699, 10.257], [4.536, 1.378, 8.873], [9.944, 0.983, 7.166], [3.575, 8.362, 7.498], [9.565, 8.294, 15.39], [6.461, 5.6, 6.22], [8.327, 8.624, 12.936], [6.073, 9.755, 6.891], [3.515, 4.807, 13.026], [9.519, 5.755, 8.785], [6.605, 8.215, 6.739], [3.15, 3.108, 7.256], [6.627, 10.364, 8.307], [1.504, 2.949, 9.185], [10.481, 7.232, 6.895], [4.606, 1.338, 21.916], [2.856, 7.88, 19.996], [1.104, 8.059, 23.306], [1.101, 9.313, 21.723], [8.036, 1.571, 18.89], [6.352, 5.475, 22.206], [1.09, 6.654, 18.104], [1.106, 6.588, 21.918], [6.352, 4.1, 23.676], [8.1, 9.315, 21.723], [9.853, 5.476, 22.206], [4.605, 2.808, 23.308], [10.469, 1.065, 17.068], [1.139, 0.92, 19.282], [10.349, 9.587, 16.798], [0.924, 9.419, 18.548], [8.103, 6.591, 21.916], [6.423, 5.228, 20.038], [2.89, 4.856, 19.642], [1.106, 4.062, 21.726], [4.851, 1.471, 16.639], [6.175, 0.072, 20.062], [1.142, 4.641, 18.722], [0.865, 7.725, 19.791], [7.271, 3.044, 19.958], [2.855, 1.66, 23.733], [2.853, 4.101, 23.684], [9.353, 8.082, 19.739], [8.222, 6.376, 19.32], [9.848, 1.662, 23.733], [2.855, 6.912, 23.734], [6.804, 8.006, 19.527], [7.665, 2.69, 16.125], [4.441, 1.03, 18.666], [2.107, 4.182, 16.913], [6.353, 9.352, 23.681], [8.104, 1.343, 21.907], [4.603, 6.59, 21.914], [0.317, 2.806, 19.023], [9.851, 0.225, 22.207], [4.745, 4.889, 18.806], [6.352, 6.909, 23.733], [9.853, 6.911, 23.732], [4.609, 9.314, 21.721], [4.6, 4.063, 21.725], [2.853, 0.226, 22.206], [4.738, 6.828, 18.382], [2.629, 1.554, 18.04], [1.102, 1.338, 21.923], [4.753, 8.437, 19.792], [4.605, 8.059, 23.306], [9.853, 0.259, 20.159], [2.854, 9.352, 23.675], [8.103, 2.809, 23.302], [5.773, 2.951, 15.774], [8.3, 4.119, 18.738], [8.103, 4.067, 21.72], [6.358, 1.658, 23.73], [8.102, 8.06, 23.307], [9.852, 4.103, 23.677], [6.356, 0.223, 22.205], [5.71, 6.643, 13.386], [2.948, 0.413, 20.138], [8.11, 9.824, 19.527], [9.123, 2.607, 17.504], [8.395, 9.586, 17.603], [1.103, 2.811, 23.31], [10.124, 4.305, 16.741], [2.854, 5.473, 22.21], [9.848, 9.353, 23.678], [8.198, 6.598, 17.436], [5.203, 4.4, 16.929], [0.372, 6.02, 12.85], [4.289, 8.131, 15.231], [4.551, 9.535, 18.158], [7.148, 5.218, 12.74], [8.605, 6.275, 14.22], [6.464, 8.131, 17.163], [9.561, 6.212, 16.058], [2.95, 7.912, 17.088], [5.44, 9.341, 13.191], [10.141, 5.67, 20.026], [2.404, 9.057, 13.775], [1.8, 8.774, 10.907], [2.352, 1.168, 15.928], [6.926, 8.274, 15.025], [0.122, 8.055, 11.825], [5.405, 2.807, 19.23]]}, "structure_after_r2SCAN": {"cell_angstrom": [10.5, 10.5, 29.0], "elements": "O O O O O O O O O O Si O O Si O Si O Si Si Si O O Si O Si Si O O O O O O O O O Si Si Si Si O O O O Si Si Si Si O O O O O O Si O Si Si Si O Si Si O O O Si O O O O O O O O O Hf O O Hf O O O O Hf Hf O Hf Hf O O O O O O O Hf Hf Hf O O O Hf O O O O Hf O O O O O Hf Hf O O O O Hf O O O Hf Hf O O Hf Hf O O O Hf O Hf O O Hf Hf O Hf O Hf O O O Ca O O Ca O Ca Mg Ca O O Ca Mg Ca O O O", "tags": "1111110101100110011011001100011111101000000011001010110101000101010000002122121222221111211211111221122111122212122222112121221122222111112122111111111111111111", "positions_angstrom": [[1.128, 2.577, 11.93], [1.97, 4.854, 11.01], [8.991, 9.825, 10.767], [1.103, 0.096, 10.567], [8.366, 7.22, 10.577], [0.939, 2.727, 14.619], [4.453, 9.65, 7.028], [0.895, 5.418, 14.982], [8.537, 1.467, 6.579], [7.374, 4.793, 10.224], [3.178, 5.691, 11.808], [7.376, 3.233, 5.266], [0.946, 4.693, 7.268], [5.576, 7.708, 13.972], [5.756, 0.204, 10.908], [6.876, 3.673, 9.19], [5.668, 2.308, 6.791], [4.086, 3.124, 12.761], [2.031, 3.228, 10.723], [7.638, 4.477, 6.307], [9.478, 4.989, 11.477], [6.976, 2.132, 9.694], [7.037, 1.801, 6.052], [3.736, 7.984, 9.087], [1.003, 3.985, 15.673], [10.254, 10.289, 9.841], [4.227, 7.091, 6.68], [0.634, 2.072, 6.86], [2.06, 8.692, 7.161], [2.516, 7.0, 12.406], [3.448, 9.473, 11.572], [4.316, 5.91, 10.693], [1.37, 0.34, 13.677], [3.176, 2.127, 13.677], [1.665, 9.061, 15.791], [10.15, 5.696, 7.292], [8.411, 7.536, 14.237], [1.544, 3.213, 7.597], [5.978, 0.838, 9.438], [6.539, 0.26, 5.674], [0.088, 8.867, 8.994], [5.784, 6.479, 8.657], [7.687, 3.846, 7.805], [4.573, 2.698, 7.917], [5.029, 9.408, 11.573], [4.918, 7.118, 9.838], [0.469, 8.68, 7.412], [9.09, 5.178, 6.167], [5.694, 8.175, 10.736], [5.279, 3.87, 8.832], [5.57, 2.978, 13.436], [10.352, 9.984, 6.636], [3.596, 2.828, 11.198], [9.158, 8.361, 11.443], [9.738, 0.863, 8.766], [1.546, 1.857, 13.32], [5.798, 6.813, 7.05], [8.805, 5.7, 10.236], [4.536, 1.378, 8.873], [9.944, 0.983, 7.166], [3.575, 8.362, 7.498], [9.632, 7.861, 15.261], [6.461, 5.6, 6.22], [8.459, 8.42, 12.903], [6.073, 9.755, 6.891], [3.641, 4.668, 12.991], [9.519, 5.755, 8.785], [6.605, 8.215, 6.739], [3.15, 3.108, 7.256], [6.627, 10.364, 8.307], [1.504, 2.949, 9.185], [10.481, 7.232, 6.895], [4.424, 0.846, 21.628], [2.674, 7.355, 19.75], [0.921, 7.567, 23.017], [0.919, 8.821, 21.434], [7.899, 1.127, 18.6], [6.17, 4.982, 21.917], [0.849, 6.223, 17.857], [0.924, 6.095, 21.629], [6.17, 3.608, 23.387], [7.918, 8.823, 21.434], [9.671, 4.984, 21.917], [4.423, 2.315, 23.019], [10.405, 0.69, 16.834], [0.998, 0.494, 19.099], [10.319, 9.218, 16.597], [0.804, 9.003, 18.35], [7.921, 6.098, 21.627], [6.214, 4.746, 19.746], [2.701, 4.458, 19.528], [0.924, 3.569, 21.437], [4.707, 0.996, 16.414], [6.005, -0.368, 19.766], [0.945, 4.201, 18.619], [0.688, 7.314, 19.544], [7.104, 2.57, 19.671], [2.673, 1.168, 23.445], [2.671, 3.608, 23.395], [9.168, 7.612, 19.471], [8.019, 5.917, 19.049], [9.666, 1.169, 23.444], [2.673, 6.419, 23.445], [6.61, 7.529, 19.22], [7.568, 2.258, 15.878], [4.31, 0.536, 18.432], [2.095, 3.831, 16.862], [6.17, 8.859, 23.392], [7.922, 0.851, 21.618], [4.421, 6.097, 21.626], [0.143, 2.362, 18.838], [9.669, -0.267, 21.918], [4.52, 4.375, 18.551], [6.17, 6.416, 23.444], [9.671, 6.419, 23.443], [4.427, 8.822, 21.432], [4.418, 3.57, 21.436], [2.671, -0.267, 21.917], [4.526, 6.308, 18.113], [2.505, 1.215, 17.924], [0.92, 0.846, 21.634], [4.542, 7.932, 19.514], [4.423, 7.567, 23.017], [9.678, -0.206, 19.884], [2.671, 8.86, 23.386], [7.921, 2.317, 23.013], [5.676, 2.467, 15.539], [8.13, 3.67, 18.47], [7.921, 3.575, 21.431], [6.176, 1.166, 23.442], [7.92, 7.567, 23.018], [9.67, 3.61, 23.388], [6.173, -0.27, 21.916], [5.866, 6.435, 13.09], [2.794, -0.138, 19.878], [7.948, 9.355, 19.224], [9.012, 2.191, 17.265], [8.334, 9.158, 17.335], [0.921, 2.318, 23.021], [10.1, 3.902, 16.596], [2.672, 4.98, 21.922], [9.666, 8.86, 23.389], [8.039, 6.148, 17.176], [5.104, 3.9, 16.685], [0.405, 5.951, 12.806], [4.402, 7.679, 15.093], [4.361, 9.035, 17.899], [7.243, 4.813, 12.701], [8.636, 5.939, 14.094], [6.226, 7.61, 16.898], [9.599, 5.861, 15.988], [2.792, 7.309, 16.762], [5.371, 9.141, 13.156], [9.931, 5.185, 19.778], [2.709, 8.893, 13.71], [1.808, 8.808, 10.834], [2.249, 0.865, 15.818], [6.973, 7.971, 14.871], [0.196, 7.941, 11.657], [5.238, 2.333, 18.968]]}, "run_times": ["melt and quench of 2 cells with the learned potential PET-MAD, 64 runs (160 atoms): 1,933 to 5,438 s each on 4 vCPUs (AMD EPYC, Intel Xeon).", "r²SCAN relaxation, 127 runs (160 atoms): 93 to 488 s each on 16 vCPUs (AMD EPYC, Intel Xeon).", "HSE06 single point, 4 runs (160 atoms): 426 to 916 s each on 16 vCPUs (AMD EPYC, Intel Xeon)."]}